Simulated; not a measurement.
{"formula": "Mg4Au3Ge", "space_group": "P4/mmm", "property": "electric field gradients and quadrupole couplings", "method": {"name": "r²SCAN", "program": "dft", "known_error": "In our tests on 74 crystals, 83 quadrupole couplings of various elements lay typically 10% from the measured ones, and within 25% four times in five, though small ones can be far off."}, "notes": ["Spin–orbit coupling is left out, which can move the gradients at and beside Au. In our tests it moved some heavy elements' by next to nothing, and Bi's in Bi₂Se₃ by over half."], "caution": "Some of these results are doubtful; see the notes after them.", "structure": {"cell": {"a": 3.239, "c": 13.634}, "sites": [["Mg", "2g", 0, 0, 0.1218], ["Mg", "2g", 0, 0, 0.3649], ["Au", "1c", 0.5, 0.5, 0], ["Au", "2h", 0.5, 0.5, 0.2431], ["Ge", "1d", 0.5, 0.5, 0.5]], "relaxed_in": "r²SCAN", "starting_structure": "a calculated one from the Alexandria database"}, "values": {"sites": null}, "ground_state": {"method": "r²SCAN", "program": "dft", "energy_above_hull_meV_per_atom": 58, "magnetic_order": "none"}, "notes_on_the_results": {"notes": ["The gradients are for atoms at rest. Vzz is the tensor's principal value of largest size, in 10²¹ V/m², and η its asymmetry. C_Q is the size of eQVzz/h, for ¹⁹⁷Au, which has spin 3/2 and Q = +547 mb (Stone, IAEA, INDC(NDS)-0833, 2021). A site's number counts its element's sites in the structure's order. None is given as a value, since a gradient at Au didn't settle.", "The gradient at Au1 didn't settle, since its Vzz of about +0.14 changes by 0.24 on a coarser mesh of k-points.", "At Au2, Vzz = +4.80 along c and η = 0, so ¹⁹⁷Au has C_Q = 63.4 MHz and its NQR line at 31.7 MHz. A coarser mesh of k-points changes it by 6%.", "By Löwdin's projections, Au2's d orbitals hold 9.83 electrons, and dxy + dx²−y² − (dxz + dyz)/2 − dz² is 0.00, with z along the axis of Vzz. These counts move charge from anions to cations, so they compare only between sites with like neighbours, and to about 0.03 electron. A positive imbalance makes Vzz more positive, but uneven p orbitals, which aren't counted, often outweigh it.", "Vzz at other sites: Mg1 +0.15, Mg2 +0.03, Ge −4.50.", "At another element's site that isn't called unsure, a coarser mesh of k-points may change the gradient by up to a quarter, or by 0.04 × 10²¹ V/m² where it is small."]}, "run_times": {"this_property": ["r²SCAN single point with electric field gradients (8 atoms, 2,704 k-points, 800 eV cutoff): 17 s on 16 vCPUs (AMD EPYC).", "r²SCAN single point with electric field gradients (8 atoms, 1,350 k-points, 800 eV cutoff): 53 s on 4 vCPUs (AMD EPYC).", "r²SCAN single point (8 atoms, 676 k-points): 20 s on 4 vCPUs (AMD EPYC).", "Together these used 9.4 vCPU-minutes."]}}